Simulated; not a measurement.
{"formula": "ZrW2O8", "space_group": "P2_13", "property": "elastic stiffness", "method": {"name": "r²SCAN, from the stresses under strains of about 1% with the atoms relaxed, at 0 K", "program": "dft", "known_error": "In our tests of r²SCAN on semiconductors and insulators without moments, the bulk modulus was typically 6% from the measured one (167 crystals), and the shear modulus 4%, mostly too high (57)."}, "notes": ["The constants are the independent ones, in Voigt's notation.", "The first three moduli are a polycrystal's, as Hill's means of Reuss's and Voigt's bounds, and they give the sound speeds and the Debye temperature. The hydrostatic bulk modulus is a single crystal's, in the limit of zero pressure. The minimum conductivity is Cahill's estimate of what vibrations alone would carry in the same solid fully disordered, at high temperature, and isn't the crystal's.", "An elastically stable crystal can still have unstable vibrations.", "The values leave out spin–orbit coupling.", "The remaining notes are on the crystal's structure and ground state.", "In a wide-gap oxide of Ti, V, Nb, Ta, Mo or W, the gap in r²SCAN is typically 0 to 15% below the measured edge of absorption, by our tests."], "caution": "The crystal's structure or ground state is in some doubt; see the notes after the results.", "values": {"bulk_modulus_GPa": 99.6, "shear_modulus_GPa": 32.4, "young_modulus_GPa": 87.6, "poisson_ratio": 0.35, "elastically_stable": true, "elastic_constants_GPa": {"C11": 155, "C12": 72.1, "C44": 27.5}, "density_g_per_cm3": 4.99, "hydrostatic_bulk_modulus_GPa": 99.6, "bulk_modulus_bounds_GPa": [99.6, 99.6], "shear_modulus_bounds_GPa": [31.7, 33.0], "universal_anisotropy_index": 0.21, "bulk_over_shear_modulus": 3.08, "young_moduli_along_x_y_z_GPa": [109, 109, 109], "linear_compressibilities_along_x_y_z_per_TPa": [3.35, 3.35, 3.35], "longitudinal_sound_speed_km_per_s": 5.35, "transverse_sound_speed_km_per_s": 2.55, "mean_sound_speed_km_per_s": 2.86, "debye_temperature_K": 327, "minimum_lattice_thermal_conductivity_W_per_m_K": 0.85}, "measured": ["The measured bulk modulus is 104.3 GPa, near 0 K, by resonant ultrasound spectroscopy (quoted by Weck et al., 2017).", "The measured Debye temperature is 333 K, by resonant ultrasound spectroscopy (quoted by Weck et al., 2017).", "The measured elastic constants are C₁₁ = 161.8 GPa, C₁₂ = 75.5 GPa and C₄₄ = 29.4 GPa, near 0 K, by resonant ultrasound spectroscopy (quoted by Weck et al., 2017).", "Crystals usually soften as they warm, so a modulus that is measured at room temperature tends to lie below the true one at 0 K.", "Measured: C11 127.6 GPa (alpha, cubic, single crystal, 300 K, pulse-echo ultrasound).", "Measured: C44 26.2 GPa (alpha, cubic, single crystal, 300 K, pulse-echo ultrasound).", "Measured: Debye temperature 311 K (calorimetric, low-temperature heat capacity).", "Measured: bulk modulus 72.5 GPa (cubic).", "Measured: bulk modulus 75.5 GPa (alpha, cubic, single crystal, 300 K, pulse-echo ultrasound).", "Measured: density 5210 kg/m³ (cubic)."], "structure": {"cell": {"a": 9.209}, "sites": [["Zr", "4a", 0.2516, 0.2516, 0.2516], ["W", "4a", 0.5913, 0.5913, 0.5913], ["W", "4a", 0.8497, 0.8497, 0.8497], ["O", "4a", 0.484, 0.484, 0.484], ["O", "4a", 0.7409, 0.7409, 0.7409], ["O", "12b", 0.036, 0.8064, 0.8166], ["O", "12b", 0.0441, 0.3035, 0.188]], "relaxed_in": "r²SCAN", "starting_structure": "a measured one from the Crystallography Open Database"}, "ground_state": {"method": "r²SCAN", "program": "dft", "energy_above_hull_meV_per_atom": 47, "magnetic_order": "none"}, "notes_on_the_results": {"notes": ["The remaining notes are on the crystal's structure and ground state.", "Another structure of this formula, one built by analogy with a form of ZrMo₂O₈, in space group C2/m, lies 5 meV per atom below the crystal."]}, "run_times": {"this_property": ["r²SCAN relaxation in a fixed cell for the elastic constants, 3 runs (44 atoms, 32 k-points): from 75 s (2 steps) to 3.7 min (8 steps) on 16 vCPUs (AMD EPYC), summing to 8.1 min."]}}